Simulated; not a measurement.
{"material": "amorphous SiO₂/largely crystalline HfO₂ with an oxide layer of 75% Nd and 25% Sr", "family": "dipole layers between amorphous silica and largely crystalline hafnia", "design": {"dopant": "Nd", "codopant": "Sr", "share": 25}, "added_cations_1e14_per_cm2": {"Nd": 5.44, "Sr": 1.81}, "method": "Learned potentials made this structure. NEP89 quenched the two films, and PET-MAD relaxed them, and then, with every mass set to 25 u, melted the middle of the stack at 5000 K, held it at 3200 K for 4.5 ps, cooled it to 1400 K in 9 ps and then to 100 K, and relaxed it. r²SCAN in our DFT code at 500 eV (PAW, Γ point, dipole correction) then relaxed it for up to 12 steps, towards 0.12 eV/Å. Atoms tagged 0 stayed where the potentials put them, and those tagged 2 moved as one body. The undoped stacks' and crystalline oxides' values were calculated beforehand in our DFT code, with the same PAW files. A threshold shift is the vacuum step of a blank, which is the same stack with a layer of HfO₂, less this stack's. The learned potential is poor for open 4f shells, so it melted La in place of Nd, and only the DFT relaxation tells the two apart. There Nd is trivalent, with its 4f electrons held in the core, so their levels are left out of the gap.", "check_against_measurements": "This method missed its check: for six elements, differences between mean shifts were 0.32 V off, where 0.25 was allowed and predicting no change gives 0.44. That supports a large change's direction, and not its size. The other quantities are unchecked. No measured shift was compared for Nd. Measured with Sr alone, in other stacks: the most negative of five caps of unknown dose (Kirsch et al., Applied Physics Letters, 2008), whose shifts were 0.25 to 0.6 V in size (Sivasubramani et al., VLSI Symposium 2007).", "limits": "There is no silicon channel, gate metal or fixed charge, and the layer was put at the interface by hand. The potentials have no explicit long-range electrostatics. PET-MAD's energies favour large dipoles more than r²SCAN's do, so it probably exaggerates differences between layers. The slab's free faces can set its gap. The melt's height is fixed by an assumed volume for each oxide, which the added thickness mostly repeats.", "note": "This is one small glass. Its step scatters from glass to glass by 0.6 to 1.2 V, depending on the layer, so only the mean of many is a prediction. A state's shares are as our DFT code divides it among the atoms, and another division would give other shares.", "caution": "Some of these results are doubtful; see the notes after them.", "zero_of_the_shifts": "The blank only adds HfO₂ to HfO₂, which should shift nothing, yet its vacuum step lies 0.26 ± 0.05 V from that of the stack with no layer, for an unknown cause. So the zero of these shifts is unsure by about that much, and those from the blank were mostly more negative than the measured ones.", "threshold_shift_of_all_cells_V": {"mean": -0.916, "standard_error": 0.079, "cells": 127, "mean_from_the_stack_with_no_layer": -0.652}, "r2SCAN": {"vacuum_step_hafnia_less_silica_eV": -1.1, "slab_gap_eV": 4.404, "highest_filled_state_shares": {"O": 0.94, "Si": 0.0, "Hf": 0.03, "Nd": 0.03, "Sr": 0.0}, "lowest_empty_state_shares": {"O": 0.4, "Si": 0.0, "Hf": 0.6, "Nd": 0.0, "Sr": 0.0}, "threshold_shift_V": -0.322, "largest_force_left_eV_per_angstrom": 0.11, "dopants": {"Nd": {"effective_coordination_number": 5.6, "oxygen_bond_angstrom": 2.405, "share_of_its_oxygens_on_Si": 0.27, "share_of_its_oxygens_on_Hf": 0.83}, "Sr": {"effective_coordination_number": 5.07, "oxygen_bond_angstrom": 2.512, "share_of_its_oxygens_on_Si": 0.46, "share_of_its_oxygens_on_Hf": 0.92}}, "Si_O_Si_bridges": 42, "oxygens_on_one_Si": 12, "O_O_bonds": 0}, "structure_from_the_learned_potentials": {"cell_angstrom": [10.5, 10.5, 29.0], "elements": "O O Si O O O O O O Si Si O Si Si Si O O O Si O O O Si O O O Si Si O O Si O O O Si O Si O O Si O O O O O Si O Si O Si Si O O Si Si Si O O O O O Si O O O O Si Si O O O O Hf Hf O Hf O O Hf O Hf O O Hf Hf O Hf O Hf O O O O O O Hf O O O O O Hf O Hf O O Hf Hf O O Hf O O O O O O O O O Hf O O O O Hf O O Hf Hf Hf O O Hf O Hf Hf O O O O O Hf O O Nd O Nd Sr O O O O Nd Nd Nd O O O Nd Sr O O", "tags": "1000010001111101010001000001111010010001110111011001110010010001001010101112121211112221212222111111221111212121222121221211221211112222222211221111111111111111111", "positions_angstrom": [[5.459, 4.308, 10.075], [2.27, 1.735, 8.241], [4.449, 5.534, 6.043], [8.019, 7.15, 5.051], [8.524, 3.012, 6.275], [0.522, 1.148, 12.891], [5.318, 6.712, 5.302], [0.569, 9.319, 8.491], [6.514, 10.289, 7.541], [2.706, 0.719, 9.474], [2.278, 8.311, 12.19], [5.571, 8.625, 9.377], [2.839, 9.091, 17.486], [6.66, 7.632, 12.647], [6.81, 8.898, 8.358], [1.436, 9.493, 18.23], [5.598, 1.404, 5.678], [8.308, 9.038, 8.994], [6.651, 0.181, 5.943], [6.735, 7.722, 7.249], [9.37, 0.597, 7.694], [4.625, 2.665, 12.094], [8.494, 4.187, 7.388], [1.124, 5.967, 8.166], [9.398, 8.479, 6.742], [2.342, 7.92, 7.02], [1.857, 1.486, 6.653], [0.378, 0.216, 11.59], [4.018, 0.922, 10.406], [9.571, 5.842, 9.826], [7.842, 0.091, 12.182], [7.057, 4.287, 8.088], [3.503, 4.92, 11.779], [2.818, 5.676, 5.949], [5.484, 4.293, 8.433], [1.348, 1.938, 18.29], [4.62, 2.615, 6.176], [8.17, 0.663, 5.506], [8.886, 5.684, 6.972], [4.646, 7.765, 10.401], [0.994, 9.256, 11.93], [6.09, 4.538, 12.691], [1.88, 10.378, 6.421], [5.863, 7.093, 11.295], [1.355, 0.736, 10.393], [0.172, 4.969, 9.105], [4.791, 5.529, 7.639], [2.524, 5.734, 10.782], [4.391, 0.492, 13.213], [1.972, 9.331, 7.655], [1.638, 6.504, 6.7], [7.3, 9.097, 12.39], [9.656, 8.215, 19.124], [4.92, 4.181, 11.662], [9.27, 1.555, 6.371], [6.573, 7.714, 5.629], [3.617, 6.599, 9.853], [0.367, 1.914, 6.094], [4.869, 4.063, 5.444], [6.527, 0.915, 11.604], [4.868, 2.918, 7.777], [9.285, 6.987, 6.089], [3.149, 9.836, 8.647], [9.236, 0.141, 11.297], [9.59, 3.572, 8.416], [6.321, 9.27, 5.156], [4.856, 1.077, 11.807], [9.541, 9.507, 7.998], [3.657, 8.672, 11.337], [3.066, 2.214, 5.856], [1.463, 4.659, 10.136], [0.346, 6.641, 5.698], [8.422, 10.335, 15.738], [8.38, 9.533, 19.805], [6.683, 3.738, 19.483], [3.097, 0.686, 22.412], [5.436, 7.633, 16.391], [8.347, 9.778, 21.933], [4.857, 4.656, 19.86], [6.596, 7.373, 23.946], [10.487, 0.524, 18.019], [4.581, 5.714, 18.148], [5.212, 0.902, 18.272], [3.696, 4.479, 16.676], [10.097, 5.934, 22.423], [3.093, 4.56, 23.897], [8.35, 3.269, 23.52], [5.593, 7.536, 13.836], [4.848, 8.521, 23.517], [6.826, 1.034, 15.976], [1.348, 7.05, 22.131], [4.846, 1.805, 22.126], [4.848, 7.052, 22.128], [3.095, 9.81, 23.88], [8.303, 8.384, 15.674], [8.238, 5.181, 19.547], [1.542, 4.584, 17.271], [9.343, 3.934, 18.429], [3.936, 8.675, 18.662], [8.396, 10.327, 17.899], [10.096, 7.372, 23.946], [3.097, 5.933, 22.423], [3.464, 5.61, 15.086], [3.933, 7.46, 15.007], [1.777, 6.84, 11.696], [6.52, 8.702, 19.431], [6.596, 5.936, 22.42], [10.295, 3.854, 16.463], [10.101, 2.12, 23.94], [6.776, 0.582, 20.324], [8.347, 8.524, 23.518], [0.593, 3.056, 14.82], [8.352, 4.528, 21.94], [1.351, 1.804, 22.121], [1.343, 9.776, 21.933], [9.473, 1.881, 16.82], [6.599, 9.816, 23.889], [3.054, 5.687, 20.35], [4.852, 9.777, 21.934], [10.102, 4.562, 23.898], [5.886, 7.23, 18.232], [3.097, 2.116, 23.946], [9.629, 5.66, 15.948], [5.678, 4.223, 16.059], [4.843, 4.526, 21.941], [4.846, 3.269, 23.522], [7.635, 6.285, 17.919], [6.598, 4.563, 23.891], [3.34, 1.555, 18.002], [5.026, 10.156, 19.799], [9.59, 2.54, 13.626], [3.553, 2.524, 16.188], [8.346, 7.053, 22.129], [10.099, 0.685, 22.413], [6.597, 2.122, 23.942], [1.347, 8.52, 23.518], [6.597, 0.687, 22.415], [3.1, 7.37, 23.949], [10.096, 9.814, 23.888], [8.348, 1.804, 22.127], [3.301, 0.651, 20.126], [10.423, 10.05, 16.125], [1.35, 3.269, 23.519], [1.347, 4.525, 21.938], [2.509, 7.837, 16.536], [10.234, 7.706, 16.818], [3.221, 10.419, 16.666], [5.951, 2.545, 14.539], [2.303, 0.854, 14.546], [2.652, 8.419, 13.752], [6.388, 6.082, 20.261], [3.679, 3.401, 18.777], [9.281, 3.499, 12.026], [1.235, 4.045, 19.599], [7.995, 5.06, 11.188], [7.309, 2.029, 18.091], [8.25, 3.519, 14.811], [7.881, 6.626, 12.963], [9.865, 0.493, 20.016], [7.377, 5.918, 15.263], [1.461, 7.995, 20.025], [8.288, 0.739, 13.663], [10.09, 5.737, 20.302]]}, "structure_after_r2SCAN": {"cell_angstrom": [10.5, 10.5, 29.0], "elements": "O O Si O O O O O O Si Si O Si Si Si O O O Si O O O Si O O O Si Si O O Si O O O Si O Si O O Si O O O O O Si O Si O Si Si O O Si Si Si O O O O O Si O O O O Si Si O O O O Hf Hf O Hf O O Hf O Hf O O Hf Hf O Hf O Hf O O O O O O Hf O O O O O Hf O Hf O O Hf Hf O O Hf O O O O O O O O O Hf O O O O Hf O O Hf Hf Hf O O Hf O Hf Hf O O O O O Hf O O Nd O Nd Sr O O O O Nd Nd Nd O O O Nd Sr O O", "tags": "1000010001111101010001000001111010010001110111011001110010010001001010101112121211112221212222111111221111212121222121221211221211112222222211221111111111111111111", "positions_angstrom": [[5.507, 4.285, 10.07], [2.27, 1.735, 8.241], [4.449, 5.534, 6.043], [8.019, 7.15, 5.051], [8.524, 3.012, 6.275], [0.465, 1.01, 12.839], [5.318, 6.712, 5.302], [0.569, 9.319, 8.491], [6.514, 10.289, 7.541], [2.71, 0.718, 9.459], [2.274, 8.254, 12.092], [5.548, 8.606, 9.335], [2.744, 8.974, 17.286], [6.665, 7.538, 12.526], [6.81, 8.898, 8.358], [1.346, 9.376, 18.03], [5.598, 1.404, 5.678], [8.306, 9.033, 8.986], [6.651, 0.181, 5.943], [6.735, 7.722, 7.249], [9.37, 0.597, 7.694], [4.782, 2.608, 12.073], [8.494, 4.187, 7.388], [1.124, 5.967, 8.166], [9.398, 8.479, 6.742], [2.342, 7.92, 7.02], [1.857, 1.486, 6.653], [0.362, 0.129, 11.506], [4.03, 0.962, 10.352], [9.553, 5.826, 9.814], [7.842, -0.008, 12.03], [7.057, 4.287, 8.088], [3.486, 4.78, 11.719], [2.818, 5.676, 5.949], [5.484, 4.293, 8.433], [1.252, 1.851, 18.08], [4.62, 2.615, 6.176], [8.17, 0.663, 5.506], [8.886, 5.684, 6.972], [4.64, 7.69, 10.326], [0.977, 9.154, 11.768], [6.089, 4.568, 12.683], [1.88, 10.378, 6.421], [5.878, 6.993, 11.169], [1.368, 0.73, 10.377], [0.156, 4.952, 9.098], [4.791, 5.529, 7.639], [2.525, 5.647, 10.747], [4.496, 0.423, 13.113], [1.972, 9.331, 7.655], [1.638, 6.504, 6.7], [7.278, 9.009, 12.253], [9.563, 8.08, 18.826], [4.952, 4.15, 11.649], [9.27, 1.555, 6.371], [6.573, 7.714, 5.629], [3.612, 6.508, 9.811], [0.367, 1.914, 6.094], [4.869, 4.063, 5.444], [6.565, 0.814, 11.393], [4.868, 2.918, 7.777], [9.285, 6.987, 6.089], [3.149, 9.836, 8.647], [9.24, 0.045, 11.163], [9.59, 3.572, 8.416], [6.321, 9.27, 5.156], [4.932, 1.023, 11.709], [9.541, 9.507, 7.998], [3.648, 8.611, 11.236], [3.066, 2.214, 5.856], [1.442, 4.596, 10.104], [0.346, 6.641, 5.698], [8.328, 10.214, 15.553], [8.307, 9.393, 19.578], [6.601, 3.596, 19.238], [3.022, 0.544, 22.166], [5.38, 7.489, 16.214], [8.272, 9.636, 21.687], [4.784, 4.506, 19.628], [6.521, 7.23, 23.7], [10.412, 0.416, 17.809], [4.496, 5.588, 17.949], [5.136, 0.813, 18.063], [3.632, 4.386, 16.468], [10.022, 5.791, 22.177], [3.018, 4.417, 23.651], [8.276, 3.127, 23.274], [5.57, 7.43, 13.682], [4.774, 8.378, 23.271], [6.757, 0.942, 15.818], [1.274, 6.908, 21.885], [4.771, 1.662, 21.88], [4.773, 6.91, 21.882], [3.02, 9.668, 23.634], [8.199, 8.259, 15.512], [8.173, 5.013, 19.321], [1.481, 4.544, 17.111], [9.309, 3.746, 18.274], [3.854, 8.555, 18.445], [8.315, 10.227, 17.707], [10.021, 7.23, 23.7], [3.022, 5.791, 22.177], [3.391, 5.518, 14.878], [3.899, 7.356, 14.846], [1.808, 6.749, 11.686], [6.452, 8.567, 19.216], [6.521, 5.794, 22.174], [10.247, 3.77, 16.323], [10.026, 1.977, 23.694], [6.72, 0.454, 20.072], [8.272, 8.381, 23.272], [0.536, 3.019, 14.666], [8.277, 4.386, 21.694], [1.276, 1.661, 21.875], [1.268, 9.633, 21.687], [9.384, 1.758, 16.591], [6.524, 9.673, 23.643], [2.958, 5.552, 20.11], [4.778, 9.634, 21.688], [10.027, 4.42, 23.651], [5.838, 7.074, 18.045], [3.022, 1.974, 23.7], [9.544, 5.541, 15.795], [5.617, 4.165, 15.88], [4.768, 4.384, 21.695], [4.772, 3.127, 23.275], [7.549, 6.096, 17.684], [6.523, 4.42, 23.645], [3.259, 1.445, 17.808], [4.956, 10.028, 19.556], [9.543, 2.442, 13.508], [3.499, 2.431, 15.994], [8.271, 6.91, 21.883], [10.024, 0.542, 22.167], [6.522, 1.98, 23.696], [1.272, 8.377, 23.272], [6.522, 0.544, 22.168], [3.025, 7.228, 23.703], [10.022, 9.671, 23.642], [8.274, 1.661, 21.88], [3.225, 0.518, 19.884], [10.319, 9.915, 15.933], [1.275, 3.126, 23.273], [1.272, 4.382, 21.692], [2.414, 7.715, 16.342], [10.141, 7.618, 16.584], [3.136, 10.302, 16.473], [5.944, 2.483, 14.415], [2.357, 0.769, 14.354], [2.656, 8.441, 13.641], [6.322, 5.942, 20.028], [3.562, 3.277, 18.598], [9.24, 3.366, 11.888], [1.184, 3.939, 19.373], [7.993, 4.981, 11.152], [7.249, 1.849, 17.914], [8.135, 3.43, 14.604], [7.903, 6.553, 12.837], [9.79, 0.353, 19.803], [7.31, 5.784, 15.106], [1.362, 7.767, 19.75], [8.238, 0.646, 13.51], [10.036, 5.613, 20.055]]}, "notes_on_the_results": {"known_limit": "Where our DFT code holds a lanthanide's 4f shell in the core, it uses pslibrary's PAW files with an added f projector. That projector was set by agreement with VASP, so a repeat in VASP isn't wholly independent. "}, "run_times": ["melt and quench of 2 cells with the learned potential PET-MAD, 64 runs (163 atoms): 2,033 to 6,012 s each on 4 vCPUs (AMD EPYC, Intel Xeon).", "r²SCAN relaxation in our DFT code, 127 runs (163 atoms): 137 to 803 s each on 16 vCPUs (AMD EPYC, Intel Xeon).", "HSE06 single point in our DFT code, 4 runs (163 atoms): 498 to 912 s each on 16 vCPUs (AMD EPYC, Intel Xeon)."]}